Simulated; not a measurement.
{"formula": "ScIrO4", "space_group": "P2_1/c", "property": "a calculation that gave no result", "of": {"calculation": "the phonons' Boltzmann equation", "settings": {"functional": "r2SCAN", "temperature": 300, "grain": 100}}, "method": {"name": "the phonons' Boltzmann equation, for the crystal as relaxed in r²SCAN", "program": "dft"}, "notes": ["The remaining notes are on the crystal's structure and ground state.", "The ground state's two gaps alone don't show whether spin–orbit coupling has inverted the bands.", "With spin–orbit coupling a gap in r²SCAN is usually too narrow, unless the bands are inverted, so it needn't be nearer the real one than the gap without.", "The magnetic orders were compared without spin–orbit coupling, which is strong on Ir, and can change which is lowest.", "r²SCAN can choose the wrong magnetic order, or give one to a crystal that really has none."], "caution": "The crystal's structure or ground state is in some doubt; see the notes after the results.", "structure": {"cell": {"a": 7.371, "b": 5.149, "c": 7.178, "beta": 100.23}, "sites": [["Sc", "4e", 0.1594, 0.241, 0.3578], ["Ir", "4e", 0.333, 0.7429, 0.1952], ["O", "4e", 0.0955, 0.5668, 0.1904], ["O", "4e", 0.2017, 0.0574, 0.1034], ["O", "4e", 0.3247, 0.5992, 0.9416], ["O", "4e", 0.4339, 0.0917, 0.8088]], "relaxed_in": "r²SCAN", "starting_structure": "a calculated one from the Alexandria database"}, "ground_state": {"method": "r²SCAN", "program": "dft", "energy_above_hull_meV_per_atom": 29, "magnetic_order": "antiferromagnetic"}, "notes_on_the_results": {"notes": ["The conductivity isn't settled, since in 5 of the 35 pairs of displaced supercells the electrons settled with other magnetic moments than the crystal's at rest.", "The remaining notes are on the crystal's structure and ground state.", "Without a U, the gap in r²SCAN of a compound with moments on an open d shell can be several times too narrow.", "By the formula's charges, its Ir has four 5d electrons, and in an octahedron spin–orbit coupling usually leaves such an ion with no moment (J = 0). So the real crystal may well have no moments on Ir, and no order of them. In our tests K₂OsBr₆ and Ba₂YIrO₆ kept their moments even with the coupling, though both are really non-magnetic (Warzanowski et al., doi:10.1103/PhysRevB.108.125120, 2023; and Hammerath et al., arXiv:1707.06027, 2017)."]}, "run_times": {"this_calculation": ["Drawing of randomly displaced supercells: 3 s on 4 vCPUs (Intel Xeon).", "r²SCAN single point, 74 runs (spin-polarised): from 68 s (72 atoms, 18 k-points) to 7.6 min (120 atoms, 36 k-points) on 16 vCPUs (AMD EPYC), summing to 3.6 h.", "Together these used 57 vCPU-hours."]}}